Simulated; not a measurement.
{"formula": "BaNi2P2", "space_group": "I4/mmm", "property": "plasma frequency and Fermi velocity", "method": {"name": "r²SCAN", "program": "The DFT code and BoltzTraP2 26.3.1", "known_error": "In our tests on 28 metals, its plasma frequencies missed the measured ones by 13% in the median and were mostly too high, most of all in the magnets Fe and FeSn, at 1.7 and 2.6 times the measured."}, "notes": ["BoltzTraP2 interpolated the bands from 210 irreducible k-points. The sums over the Fermi surface are at 300 K, without spin–orbit coupling. The plasma frequency is Drude's, unscreened. All electrons are taken to have one mean free path λ, which isn't calculated. Correlations that make electrons heavier are left out."], "structure": {"cell": {"a": 3.914, "c": 11.994}, "sites": [["Ba", "2a", 0, 0, 0], ["Ni", "4d", 0, 0.5, 0.25], ["P", "4e", 0, 0, 0.3393]], "relaxed_in": "r²SCAN", "starting_structure": "a calculated one from the Materials Project"}, "values": {"plasma_frequency_eV": 4.96, "rms_fermi_velocity_1e5_m_per_s": 5.16, "resistivity_times_mean_free_path_1e-16_ohm_m2": 10.7, "lowest_plasma_frequency_eV": 3.07, "highest_plasma_frequency_eV": 5.67, "resistivity_times_mean_free_path_along_best_axis_1e-16_ohm_m2": 8.17, "resistivity_times_mean_free_path_along_worst_axis_1e-16_ohm_m2": 27.1}, "ground_state": {"method": "r²SCAN", "program": "dft", "energy_above_hull_meV_per_atom": 0, "magnetic_order": "none"}, "notes_on_the_results": {"notes": ["The plasma frequency is 5.67 eV in the ab plane and 3.07 along c, with a root mean square of 4.96.", "The resistivity times λ is 8.17 × 10⁻¹⁶ Ω m² in the ab plane and 27.1 along c, with a harmonic mean of 10.7."]}, "run_times": {"this_property": ["r²SCAN single point with band energies, 3 runs (5 atoms, 512 k-points): from 10 s (bands at 210 k-points) to 16 s (bands at 87 k-points) on 4 vCPUs (AMD EPYC), summing to 36 s.", "BoltzTraP2, band interpolation and Boltzmann transport, 2 runs (5 atoms, 4 bands): 3 s (87 irreducible k-points) and 4 s (210 irreducible k-points) on 4 vCPUs (AMD EPYC).", "Together these used 2.9 vCPU-minutes."]}}